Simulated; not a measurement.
{"formula": "CaZrV2O7", "space_group": "C2", "property": "effective masses", "method": {"name": "r²SCAN+U without spin–orbit coupling or phonons, as the bare bands' conductivity masses, averaged over each edge's carriers at 300 K", "program": "The DFT code and BoltzTraP2 26.3.1"}, "notes": ["A carrier's mass is the harmonic mean over directions.", "The distance to the next band is the least at one k-point, among the states within 0.1 eV of the edge.", "A density-of-states mass is that of one band with both spins which would hold as many carriers.", "The moments are held in their order, which a real crystal may have lost at 300 K. Another order, even of nearly the same energy, can halve or double a heavy mass.", "These masses can depend strongly on the U, and with the same U two codes differed by a quarter in one of our tests. Real carriers in such a crystal may hop as small polarons, which are left out.", "Coordinates of k are in the reciprocal axes of the conventional cell.", "The remaining notes are on the crystal's structure and ground state.", "r²SCAN+U can choose the wrong magnetic order, or give one to a crystal that really has none.", "A U can give moments to a compound with one d electron that really has none, as it does the metal SrVO₃, and VO₂, whose ions really pair."], "caution": "Some of these results are doubtful; see the notes after them.", "structure": {"cell": {"a": 6.618, "b": 9.144, "c": 5.087, "beta": 100.35}, "sites": [["Ca", "2a", 0, 0, 0], ["Zr", "2a", 0, 0.6185, 0], ["V", "4c", 0.2434, 0.3058, 0.4042], ["O", "2b", 0, 0.2854, 0.5], ["O", "4c", 0.0838, 0.7973, 0.2754], ["O", "4c", 0.2049, 0.4712, 0.2105], ["O", "4c", 0.247, 0.6443, 0.7958]], "relaxed_in": "r²SCAN+U (U = 1 eV on V)", "starting_structure": "a calculated one from the Open Quantum Materials Database"}, "values": {"electron_mass_mₑ": 2.4, "electron_masses_by_direction_mₑ": {"along b": 2.1, "at 3° from c": 2.3, "at 3° from the normal to the bc plane": 2.9}, "electron_density_of_states_mass_mₑ": 2.5, "effective_density_of_conduction_states_at_300_K_per_cm3": 9.9e+19, "conduction_bottom_at": "zone-boundary point k = (0.5, 0.5, 0)", "distance_to_the_next_conduction_band_of_its_spin_eV": 0.09, "distance_to_the_conduction_bottom_of_the_other_spin_eV": 0.94, "hole_mass_mₑ": 5.0, "hole_masses_by_direction_mₑ": {"at 19° from a": 3.3, "at 19° from the normal to the ab plane": 6.4, "along b": 7.2}, "hole_density_of_states_mass_mₑ": 3.4, "effective_density_of_valence_states_at_300_K_per_cm3": 1.6e+20, "valence_top_at": "zone-boundary point k = (0, 1, 0)", "distance_to_the_next_valence_band_of_its_spin_eV": 0.1, "distance_to_the_valence_top_of_the_other_spin_eV": 2.4}, "ground_state": {"method": "r²SCAN+U", "program": "dft", "energy_above_hull_meV_per_atom": 92, "magnetic_order": "ferromagnetic", "kind_of_order_is_decided_in_this_method": false}, "notes_on_the_results": {"notes": ["The gap of these bands, 0.76 eV, is well under HSE06's, 2.31, but HSE06 can overstate the gaps of such compounds, so either may be the nearer.", "The remaining notes are on the crystal's structure and ground state.", "The crystal's relaxation moved far from the starting structure.", "The magnetic order is undecided, since the lowest states are too close to rank with confidence.", "The gap depends on the order: in r²SCAN+U and on the same k-points, another state, with opposed spins and no net moment, has a gap that is 0.23 eV wider."], "on_the_method": {"known_error": "We have no test on magnets or on bands as narrow as its holes', whose masses depend strongly on the functional and the U, and whose real carriers often hop as small polarons."}}, "run_times": {"this_property": ["r²SCAN+U single point with band energies, 5 runs (11 atoms, 320 k-points, spin-polarised): from 29 s (bands at 109 k-points) to 61 s (bands at 320 k-points) on 16 vCPUs (AMD EPYC), summing to 3.5 min.", "BoltzTraP2, band interpolation and Boltzmann transport (11 atoms, 4 bands, 553 irreducible k-points): 9 s on 4 vCPUs (Intel Xeon).", "Together these used 57 vCPU-minutes."]}}